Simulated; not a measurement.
{"formula": "VNi4Pt4", "space_group": "I4/mmm", "property": "magnetocrystalline anisotropy and orbital moments", "method": {"name": "r²SCAN with spin–orbit coupling, in the projected form, by second variation, summed by tetrahedra, without the spins' canting", "program": "dft", "known_error": "On 20 ferromagnetic metals in our tests, given their measured structures and orders, it had the measured easy direction for 16 and the anisotropy constant within a factor of two for 10, but another order can reverse its sign. r²SCAN has no unique form for spins that can tilt. On 60 random magnets with small cells, in the DFT code but with smearing, older PAW data and coarser k-meshes, the spin–orbit part in its multicollinear form, which we trust less, differed from the projected form's by a median of 21%, and had the other sign for 6."}, "notes": ["In the calculated order, spins are parallel out to 2.50 Å, and opposed in all of the Ni–V pairs at 2.58 Å and in none of the Ni–Ni pairs at 2.76 Å. The real crystal's pattern can be another.", "The anisotropy is for 0 K, and includes the dipolar energy. We haven't tested the orbital moments against measurements.", "The remaining notes are on the crystal's structure and ground state.", "r²SCAN can give a metal moments that are too large, or that the real one lacks, and can choose the wrong order."], "caution": "Some of these results are doubtful; see the notes after them.", "structure": {"cell": {"a": 7.867, "c": 3.765}, "sites": [["V", "2a", 0, 0, 0], ["Ni", "8h", 0.341, 0.341, 0], ["Pt", "8i", 0.3183, 0, 0]], "relaxed_in": "r²SCAN", "starting_structure": "a calculated one, made by putting other elements into a structure from the Materials Project or the Crystallography Open Database and relaxing it with the learned potential PET-OMat"}, "values": {"anisotropy_constant_MJ_per_m3": -0.86, "anisotropy_energy_meV_per_magnetic_atom": -0.13, "easy_plane_at_right_angles_to": "c", "direction_is_clear_of_the_k_point_error": true, "field_that_turns_it_out_of_the_plane_T": 8.3, "spin_magnetisation_T": 0.26, "orbital_moments_μB": {"spins along c": {"V": 0.0, "Ni": 0.025, "Pt": 0.039}, "spins along [110]": {"V": -0.004, "Ni": 0.004, "Pt": 0.054}}}, "ground_state": {"method": "r²SCAN", "program": "dft", "energy_above_hull_meV_per_atom": 5, "magnetic_order": "ferrimagnetic"}, "notes_on_the_results": {"notes": ["Spin–orbit coupling is added to the collinear state by second variation. In r²SCAN the spin moments within atomic spheres are V −0.37, Ni 0.65, Pt 0.17 μB. The magnetic atoms are taken to be those of V and Ni.", "The spins lie in the plane at right angles to c. Along c they cost 0.125 meV per magnetic atom more, so K = −0.86 MJ/m³, to within about 0.30 from the k-points and how they are summed.", "In meV per magnetic atom, the energy along [110] less that along c is made of −0.038 from spin–orbit coupling in second variation with smearing, −0.086 from removing the smearing and −0.001 from the dipolar fields between the atoms (without a sample's shape). Half the change in each element's spin–orbit energy is V +0.002, Ni +0.071, Pt −0.121. That splits what two elements cause together equally between them, and would add up to the first part if second order were exact. The shares leave out what removing the smearing adds, so they are at best a rough guide to which element causes the anisotropy.", "Orbital moments are means over a site's atoms, projected on orthogonalised (Löwdin) atomic orbitals, in second variation, and positive where parallel to the atom's spin.", "As a magnet it has no easy axis, and so no magnetic hardness.", "The elements' parts nearly cancel, so second variation may be far off a self-consistent result.", "The dipolar part is summed over the spin density of the run without spin–orbit coupling. It leaves out each atom's field on itself, taking an atom to be all the points that lie nearest to it.", "In its projected form, r²SCAN sees the spin density only along the direction that is being tested, so a tilt of the spins away from that direction has no exchange field. Symmetry lets the spins cant when they lie along some of these directions. The projected form leaves out the energy of that canting, which can exceed the whole anisotropy, and reverse its sign.", "The finest k-mesh has 9,720 points. The directions' energies are summed on it by tetrahedra, which have no smearing but converge more slowly with the k-mesh. The density, the spin and orbital moments and the elements' shares have a Gaussian smearing of 0.1 eV. The PAW data and the cutoff, of 627 eV, are the defaults of the DFT code."]}, "run_times": {"this_property": ["r²SCAN single point (9 atoms, 360 k-points, spin-polarised): 30 s on 4 vCPUs (Intel Xeon).", "NumPy and SciPy, dipolar sum over the spin density: 5 s on 4 vCPUs (Intel Xeon).", "r²SCAN single point with force-theorem magnetic anisotropy, continued from the converged state, 2 runs (9 atoms, 360 k-points, spin-polarised): 4.3 min (2,880-point k-mesh for the non-self-consistent bands) and 11 min (9,720-point k-mesh for the non-self-consistent bands) on 4 vCPUs (Intel Xeon).", "Together these used 64 vCPU-minutes."]}}